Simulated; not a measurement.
{"material": "P6₃/mmc Zn(0001) on Cmcm CaTi₂O₄(001)", "family": "joints between two conductors", "design": {"substrate": "CaTi2O4", "film": "Zn", "fit": 1}, "method": "One abrupt interface between two stoichiometric slabs in vacuum, at 0 K, with the film strained to the substrate. Indices are on the axes of each space group's standard setting. Each crystal was relaxed beforehand in r²SCAN+rVV10 in VASP. The learned potential PET-MAD ranked its faces and endings, and with D3 chose the arrangement, and but for magnetic metals and some other magnets set the film's thinning and inner displacements and each slab's far face, which DFT holds as they are. r²SCAN+rVV10 in our DFT code (PAW, 480 eV, dipole correction) relaxed up to 6 Å on each side of the interface, and the same atoms of each slab alone, for up to three pairs of endings. The values are those of the pair with the highest work of separation less the cost of its two cuts, which is the potential's less what the bare slabs gain in DFT.", "check_against_measurements": {"summary": "The works were compared with published values for 30 pairs. The 6 pairs of solid elements, whose values rest on estimated surface energies, were 0.27 J/m² off (root mean square), but the 24 of a metal on a carbide, nitride or boride, mostly measured as liquid drops and then raised by 28% (the median by which the solid metals' calculated surface energies exceed their liquids' measured surface tensions), were 1.3 J/m² too high on average, and their differences hardly beat predicting none (1.15 against 1.26 J/m²). The work functions of 41 faces, nearly all of elements, were 0.31 eV off, and 0.11 eV too low on average. Works between other compounds, and the distance, are unchecked. About a fifth of the library was added after this comparison: most of its magnets, ordered alloys and semimetals, every crystal of over 24 atoms, and those with Pr, Nd or a noble gas.", "properties": {"work of separation": {"bar": "missed, with an error in a change of 1.18 J/m², against a bar of 0.45 and 1.44 for predicting no change", "least_change_taken_as_resolved": "1.45 J/m²"}, "contact potential": {"bar": "missed, with an error in a change of 0.41 eV, against a bar of 0.30 and 0.82 for predicting no change", "least_change_taken_as_resolved": "0.45 eV"}}}, "warnings": ["Nothing tests how far the two crystals would react in time, or whether this interface could be grown. Other faces, endings or oxygen contents can give very different values."], "substrate": {"formula": "CaTi2O4", "space_group": "Cmcm", "lattice_lengths_A": [3.07, 9.7, 10.027], "face": "(001)", "cells_in_the_ending": 1, "outer_planes_before_relaxing": "CaO, O at 1.4 Å, Ti at 1.9 Å, O at 2.5 Å", "on_the_relaxed_bare_face": "each element's outermost atom lies at a depth of 0.0 Å for Ca, 0.1 Å for O and 1.8 Å for Ti", "bare_work_function_eV": 2.7}, "film": {"formula": "Zn", "space_group": "P6_3/mmc", "lattice_lengths_A": [2.628, 2.628, 4.727], "face": "(0001)", "cells_in_the_ending": 1, "outer_planes_before_relaxing": "Zn, Zn at 2.4 Å", "note": "The lattice lengths are the unstrained crystal's, and the bare levels the strained film's.", "bare_work_function_eV": 4.2}, "fit": "8 cells of Zn(0001) on 3 of CaTi₂O₄(001), with [11-20] along [1-10], in 44.7 Å² and 103 atoms; the film is strained by −2.1% and −4.7% in the plane and +7.2% along its normal", "values": {"work_of_separation_J_per_m2": 1.36, "shortest_distance_across_A": 2.28, "contact_potential_eV": 1.51}, "standard_errors": {}, "definitions": {"work_of_separation_J_per_m2": "The energy to part the interface into two relaxed slabs, with the film still strained.", "shortest_distance_across_A": "The shortest distance between an atom of the substrate and one of the film.", "contact_potential_eV": "The film's work function less the substrate's, on the bare faces that join."}, "search": ["the learned potential PET-MAD, with D3's dispersion, relaxed 32 placings of 2 pairs of endings, and has a work of separation of 1.46 J/m² for this one", "CaTi₂O₄ ends, before relaxing and in one cell of its face, in CaO, O at 1.4 Å, Ti at 1.9 Å, O at 2.5 Å", "Zn ends, before relaxing and in one cell of its face, in Zn, Zn at 2.4 Å"], "other_endings": ["in the same DFT with CaTi₂O₄ ending in O, Ti at 0.4 Å, O at 1.1 Å, Ti at 1.7 Å, which ranks 0.36 J/m² behind: contact potential +1.34 eV and work of separation 1.02 J/m², with a bare work function of 2.86 eV for CaTi₂O₄ and Zn–O nearest across (its joined cell's furthest atom, of Zn, moved 0.66 Å)"], "bonding": "shortest distance across 2.28 Å (Zn–O, the film's atom first); contacts within 1.17 times their covalent radii and 0.7 Å of both atoms' shortest: Zn–Ca 17.9 per nm² at 3.01–3.41 Å", "structure": {"cell_A": [[-1.535, 4.85, 0.0], [-7.675, -4.85, 0.0], [0.0, 0.0, 40.32]], "symbols": "O Ti O Ti O Ca O O Ti O Ti O Ca O O Ti O Ti O Ca O O Ti O Ti O Ca O O Ti O Ti O Ca O O Ti O Ti O Ca O O Ti O Ti O Ca O O Ti O Ti O Ca O O Ti O Ti O Ca O Zn Zn Zn Zn Zn Zn Zn Zn Zn Zn Zn Zn Zn Zn Zn Zn Zn Zn Zn Zn Zn Zn Zn Zn Zn Zn Zn Zn Zn Zn Zn Zn Zn Zn Zn Zn Zn Zn Zn Zn", "substrate_atoms": 63, "positions_from_the_learned_potential_A": [[-3.07, 2.51, 6.96], [-4.61, 1.38, 7.54], [-6.14, 0.1, 8.03], [-3.07, 3.7, 8.58], [-4.61, 2.29, 9.14], [-3.07, 1.14, 10.52], [-1.54, -0.59, 10.49], [-4.61, 2.26, 11.91], [-3.07, 3.65, 12.34], [-6.14, -0.0, 12.98], [-4.61, 1.2, 13.63], [-3.07, 2.59, 14.06], [-3.07, -1.17, 15.49], [-4.61, 0.59, 15.49], [-3.07, 2.55, 16.9], [-4.6, 1.21, 17.33], [-6.14, -0.03, 17.9], [-3.06, 3.64, 18.65], [-4.59, 2.23, 19.08], [-3.06, 1.12, 20.56], [-1.55, -0.5, 20.29], [-7.68, -2.34, 6.96], [-1.54, 1.38, 7.54], [-3.07, 0.1, 8.03], [-7.67, -1.15, 8.58], [-1.54, 2.29, 9.14], [-7.67, -3.71, 10.52], [-7.68, -0.59, 10.49], [-1.54, 2.26, 11.91], [-7.68, -1.2, 12.34], [-3.07, -0.0, 12.98], [-1.54, 1.2, 13.63], [-7.68, -2.26, 14.06], [-1.54, 3.68, 15.49], [-1.54, 0.59, 15.49], [-7.67, -2.3, 16.9], [-1.53, 1.21, 17.34], [-3.07, -0.04, 17.89], [-7.67, -1.22, 18.66], [-1.53, 2.23, 19.09], [-7.67, -3.78, 20.59], [-7.67, -0.48, 20.28], [-4.61, -2.34, 6.96], [-6.14, -3.47, 7.54], [-7.68, -4.75, 8.03], [-4.6, -1.15, 8.58], [-6.14, -2.56, 9.14], [-6.14, 1.14, 10.52], [-4.61, -0.59, 10.49], [-6.14, -2.59, 11.91], [-4.61, -1.2, 12.34], [0.0, 0.0, 12.98], [-6.14, -3.65, 13.63], [-4.61, -2.26, 14.06], [-6.14, -1.17, 15.49], [-7.68, 0.59, 15.49], [-4.61, -2.29, 16.91], [-6.15, -3.64, 17.34], [-1.53, 4.8, 17.88], [-4.6, -1.2, 18.65], [-6.15, -2.62, 19.08], [-6.14, 1.13, 20.49], [-4.6, -0.52, 20.33], [-3.67, 3.41, 33.36], [-3.22, -0.43, 30.83], [-3.67, 3.41, 28.3], [-3.25, -0.45, 25.95], [-3.64, 3.4, 22.96], [-4.63, -0.83, 33.36], [-5.72, 0.17, 30.83], [-4.63, -0.83, 28.3], [-5.73, 0.16, 25.9], [-4.61, -0.86, 22.62], [-2.9, 0.98, 33.36], [-3.99, 1.99, 30.83], [-2.9, 0.99, 28.3], [-4.02, 2.0, 25.65], [-2.9, 0.89, 23.56], [-5.4, 1.59, 33.36], [-4.95, -2.25, 30.83], [-5.4, 1.59, 28.3], [-4.96, -2.24, 25.56], [-5.35, 1.59, 23.37], [-6.36, -2.65, 33.36], [-7.44, -1.65, 30.83], [-6.36, -2.65, 28.3], [-7.45, -1.64, 25.5], [-6.32, -2.67, 23.24], [-7.12, -0.23, 33.36], [-6.68, -4.07, 30.83], [-7.12, -0.23, 28.3], [-6.67, -4.06, 25.94], [-7.1, -0.27, 23.17], [-0.41, 0.38, 33.36], [-1.49, 1.38, 30.83], [-0.41, 0.38, 28.3], [-1.51, 1.39, 25.84], [-0.38, 0.33, 23.61], [-1.17, 2.8, 33.36], [-2.26, 3.81, 30.83], [-1.18, 2.8, 28.3], [-2.27, 3.79, 25.88], [-1.2, 2.74, 23.19]], "relaxed_positions_A": [[-3.07, 2.51, 6.96], [-4.61, 1.38, 7.54], [-6.14, 0.1, 8.03], [-3.07, 3.7, 8.58], [-4.61, 2.29, 9.14], [-3.07, 1.14, 10.52], [-1.54, -0.59, 10.49], [-4.61, 2.26, 11.91], [-3.07, 3.65, 12.34], [-6.14, 0.0, 12.98], [-4.61, 1.2, 13.63], [-3.07, 2.59, 14.06], [-3.07, -1.17, 15.49], [-4.61, 0.59, 15.49], [-3.06, 2.55, 16.91], [-4.6, 1.2, 17.34], [-6.15, -0.04, 17.89], [-3.06, 3.65, 18.66], [-4.59, 2.24, 19.09], [-3.07, 1.15, 20.56], [-1.54, -0.46, 20.28], [-7.68, -2.34, 6.96], [-1.54, 1.38, 7.54], [-3.07, 0.1, 8.03], [-7.67, -1.15, 8.58], [-1.54, 2.29, 9.14], [-7.67, -3.71, 10.52], [-7.68, -0.59, 10.49], [-1.54, 2.26, 11.91], [-7.68, -1.2, 12.34], [-3.07, 0.0, 12.98], [-1.54, 1.2, 13.63], [-7.68, -2.26, 14.06], [-1.54, 3.68, 15.49], [-1.54, 0.59, 15.49], [-7.68, -2.29, 16.9], [-1.53, 1.21, 17.33], [-3.06, -0.05, 17.87], [-7.68, -1.21, 18.67], [-1.53, 2.24, 19.1], [-7.68, -3.72, 20.6], [-7.68, -0.45, 20.27], [-4.61, -2.34, 6.96], [-6.14, -3.47, 7.54], [-7.68, -4.75, 8.03], [-4.6, -1.15, 8.58], [-6.14, -2.56, 9.14], [-6.14, 1.14, 10.52], [-4.61, -0.59, 10.49], [-6.14, -2.59, 11.91], [-4.61, -1.2, 12.34], [0.0, 0.0, 12.98], [-6.14, -3.65, 13.63], [-4.61, -2.26, 14.06], [-6.14, -1.17, 15.49], [-7.68, 0.59, 15.49], [-4.61, -2.29, 16.93], [-6.16, -3.64, 17.33], [-1.53, 4.79, 17.86], [-4.61, -1.18, 18.65], [-6.16, -2.6, 19.09], [-6.15, 1.16, 20.5], [-4.6, -0.5, 20.34], [-3.65, 3.39, 33.41], [-3.21, -0.45, 30.88], [-3.66, 3.39, 28.35], [-3.24, -0.47, 25.99], [-3.64, 3.39, 22.99], [-4.61, -0.85, 33.41], [-5.7, 0.16, 30.88], [-4.62, -0.85, 28.35], [-5.72, 0.14, 25.94], [-4.61, -0.87, 22.6], [-2.89, 0.97, 33.41], [-3.97, 1.97, 30.88], [-2.89, 0.97, 28.35], [-4.01, 1.98, 25.69], [-2.91, 0.89, 23.55], [-5.38, 1.57, 33.41], [-4.93, -2.27, 30.88], [-5.38, 1.58, 28.35], [-4.94, -2.27, 25.61], [-5.36, 1.58, 23.37], [-6.34, -2.67, 33.41], [-7.43, -1.66, 30.88], [-6.34, -2.67, 28.35], [-7.44, -1.67, 25.59], [-6.32, -2.67, 23.28], [-7.11, -0.24, 33.41], [-6.66, -4.09, 30.88], [-7.11, -0.24, 28.35], [-6.66, -4.09, 25.93], [-7.1, -0.27, 23.23], [-0.39, 0.36, 33.41], [-1.48, 1.37, 30.88], [-0.39, 0.36, 28.35], [-1.5, 1.37, 25.84], [-0.38, 0.33, 23.59], [-1.16, 2.79, 33.41], [-2.25, 3.79, 30.88], [-1.16, 2.79, 28.35], [-2.26, 3.78, 25.92], [-1.2, 2.75, 23.24]], "largest_force_eV_per_A": 0.036}, "run_times": ["structure search with the learned potential PET-MAD and D3 (103 atoms): 201 s on 16 vCPUs (AMD EPYC).", "r²SCAN+rVV10 relaxation of a slab in our DFT code, 2 runs (40 to 103 atoms): 18 to 121 s each on 16 vCPUs (AMD EPYC).", "r²SCAN+rVV10 single point of a slab in our DFT code, 2 runs (40 to 103 atoms): 31 to 192 s each on 16 vCPUs (AMD EPYC).", "r²SCAN+rVV10 relaxation of a slab in our DFT code, 3 runs (63 to 103 atoms): 153 to 1,454 s each on 16 vCPUs (AMD EPYC, Intel Xeon).", "r²SCAN+rVV10 single point of a slab in our DFT code, 3 runs (63 to 103 atoms): 290 to 845 s each on 16 vCPUs (AMD EPYC, Intel Xeon)."]}